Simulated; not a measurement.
{"material": "amorphous SiO₂/largely crystalline HfO₂ with an oxide layer of 75% Ga and 25% Sm", "family": "dipole layers between amorphous silica and largely crystalline hafnia", "design": {"dopant": "Ga", "codopant": "Sm", "share": 25}, "added_cations_1e14_per_cm2": {"Ga": 5.44, "Sm": 1.81}, "method": "Learned potentials made this structure. NEP89 quenched the two films, and PET-MAD relaxed them, and then, with every mass set to 25 u, melted the middle of the stack at 5000 K, held it at 3200 K for 4.5 ps, cooled it to 1400 K in 9 ps and then to 100 K, and relaxed it. r²SCAN in our DFT code at 500 eV (PAW, Γ point, dipole correction) then relaxed it for up to 12 steps, towards 0.12 eV/Å. Atoms tagged 0 stayed where the potentials put them, and those tagged 2 moved as one body. The undoped stacks' and crystalline oxides' values were calculated beforehand in our DFT code, with the same PAW files. A threshold shift is the vacuum step of a blank, which is the same stack with a layer of HfO₂, less this stack's. The learned potential is poor for open 4f shells, so it melted Y in place of Sm, and only the DFT relaxation tells the two apart. There Sm is trivalent, with its 4f electrons held in the core, so their levels are left out of the gap.", "check_against_measurements": "This method missed its check: for six elements, differences between mean shifts were 0.32 V off, where 0.25 was allowed and predicting no change gives 0.44. That supports a large change's direction, and not its size. The other quantities are unchecked. No measured shift was compared for Ga. No measured shift was compared for Sm.", "limits": "There is no silicon channel, gate metal or fixed charge, and the layer was put at the interface by hand. The potentials have no explicit long-range electrostatics. PET-MAD's energies favour large dipoles more than r²SCAN's do, so it probably exaggerates differences between layers. The slab's free faces can set its gap. The melt's height is fixed by an assumed volume for each oxide, which the added thickness mostly repeats.", "note": "This is one small glass. Its step scatters from glass to glass by 0.6 to 1.2 V, depending on the layer, so only the mean of many is a prediction. A state's shares are as our DFT code divides it among the atoms, and another division would give other shares.", "caution": "Some of these results are doubtful; see the notes after them.", "zero_of_the_shifts": "The blank only adds HfO₂ to HfO₂, which should shift nothing, yet its vacuum step lies 0.26 ± 0.05 V from that of the stack with no layer, for an unknown cause. So the zero of these shifts is unsure by about that much, and those from the blank were mostly more negative than the measured ones. This layer's mean shift is negative from the blank and positive from the stack with no layer, so the calculation doesn't show which way it moves a threshold.", "threshold_shift_of_all_cells_V": {"mean": -0.118, "standard_error": 0.086, "cells": 127, "mean_from_the_stack_with_no_layer": 0.145}, "r2SCAN": {"vacuum_step_hafnia_less_silica_eV": -0.854, "slab_gap_eV": 3.987, "highest_filled_state_shares": {"O": 0.95, "Si": 0.0, "Hf": 0.01, "Ga": 0.05, "Sm": 0.0}, "lowest_empty_state_shares": {"O": 0.57, "Si": 0.02, "Hf": 0.22, "Ga": 0.14, "Sm": 0.05}, "threshold_shift_V": -0.485, "largest_force_left_eV_per_angstrom": 0.034, "dopants": {"Ga": {"effective_coordination_number": 4.15, "oxygen_bond_angstrom": 1.88, "share_of_its_oxygens_on_Si": 0.2, "share_of_its_oxygens_on_Hf": 0.7}, "Sm": {"effective_coordination_number": 6.54, "oxygen_bond_angstrom": 2.397, "share_of_its_oxygens_on_Si": 0.14, "share_of_its_oxygens_on_Hf": 0.86}}, "Si_O_Si_bridges": 44, "oxygens_on_one_Si": 8, "O_O_bonds": 0}, "structure_from_the_learned_potentials": {"cell_angstrom": [10.5, 10.5, 29.0], "elements": "O Si O O O O Si O O O Si O O O Si O O Si O Si O Si O O O Si O Si Si O Si Si O O O O Si O O O O O Si O O O O O Si Si Si Si O O O O O O O O Si O O Si Si Si O O Si O Si O Hf O O O Hf Hf Hf O O O Hf Hf O O O Hf Hf O O Hf O O O O Hf O O Hf Hf Hf O O O O O O Hf O Hf O O O O O Hf O Hf Hf O Hf O Hf O O O O O O Hf O Hf O O O O O Hf Hf O O O O Ga O O O O O Sm O Ga O Sm Ga O O Ga Ga O O Ga O", "tags": "10101111011001011011101010001011110111000010000100101010010000010110110022222221112212211212111112211222112221112121212121212121221122121211121111111111111111111111", "positions_angstrom": [[6.21, 0.63, 15.428], [9.276, 6.598, 8.826], [1.379, 10.112, 10.27], [2.996, 5.014, 5.109], [6.738, 2.477, 13.559], [7.052, 6.968, 11.876], [1.087, 3.496, 12.83], [9.111, 8.386, 12.175], [1.563, 6.036, 6.84], [9.002, 6.292, 10.396], [0.21, 0.619, 10.748], [9.256, 2.443, 7.394], [2.486, 1.594, 8.834], [3.308, 2.155, 16.585], [8.118, 1.306, 7.283], [9.553, 0.832, 9.652], [4.663, 5.98, 12.373], [5.619, 5.34, 8.38], [3.52, 0.974, 11.088], [2.776, 0.321, 9.82], [8.508, 1.59, 15.328], [3.418, 9.474, 7.363], [5.077, 2.88, 11.613], [8.483, 7.932, 8.308], [1.054, 0.33, 15.256], [4.455, 5.193, 5.812], [5.246, 6.572, 5.45], [1.819, 4.564, 6.176], [7.228, 1.167, 14.326], [4.248, 5.209, 7.47], [3.525, 2.568, 11.457], [1.287, 3.47, 10.161], [2.609, 2.841, 12.776], [0.776, 4.368, 11.451], [0.328, 7.123, 8.772], [6.956, 4.537, 12.003], [8.555, 9.865, 12.165], [2.918, 3.567, 10.296], [0.644, 3.569, 8.681], [4.739, 2.2, 7.526], [10.146, 8.079, 6.398], [4.772, 8.794, 6.787], [8.692, 6.845, 11.912], [6.522, 4.073, 7.861], [7.016, 1.912, 6.249], [3.622, 9.763, 8.966], [6.17, 6.789, 7.908], [7.626, 10.108, 10.844], [5.922, 2.996, 6.77], [5.887, 7.631, 6.534], [7.994, 0.984, 10.09], [8.675, 8.676, 6.882], [9.952, 0.207, 12.099], [8.685, 10.321, 6.931], [0.916, 2.048, 10.872], [0.257, 4.085, 6.073], [2.465, 3.141, 6.698], [9.568, 6.185, 13.118], [2.119, 8.528, 7.216], [7.323, 1.287, 8.697], [10.026, 3.853, 7.527], [3.101, 0.407, 6.63], [5.366, 3.873, 5.51], [6.016, 5.774, 11.527], [0.922, 7.451, 7.279], [6.615, 2.985, 12.032], [7.658, 2.198, 11.098], [9.201, 5.213, 7.927], [4.017, 6.425, 13.803], [5.564, 5.471, 9.986], [3.167, 1.871, 7.378], [7.318, 8.254, 6.044], [9.719, 2.416, 22.361], [8.364, 9.42, 23.822], [3.114, 5.916, 23.832], [8.364, 5.916, 23.823], [9.732, 5.915, 22.355], [7.063, 4.164, 23.461], [9.732, 9.417, 22.353], [9.589, 6.165, 20.079], [4.132, 0.396, 18.27], [6.24, 3.375, 16.705], [1.817, 7.666, 23.462], [7.069, 7.667, 23.453], [1.738, 5.97, 19.841], [8.306, 0.68, 21.871], [5.914, 2.418, 23.89], [0.078, 2.404, 18.467], [8.149, 7.616, 19.814], [3.056, 4.159, 21.88], [3.969, 4.345, 18.061], [1.809, 0.668, 23.469], [7.378, 5.18, 15.238], [4.147, 9.447, 20.323], [3.181, 9.301, 16.134], [4.026, 5.016, 14.765], [7.552, 10.341, 16.707], [0.662, 2.416, 23.891], [5.585, 4.164, 22.077], [4.928, 2.317, 17.926], [2.758, 4.211, 19.758], [4.48, 5.917, 22.359], [0.336, 4.164, 22.078], [5.924, 5.922, 23.881], [7.7, 10.463, 13.376], [9.588, 1.997, 20.198], [3.068, 7.668, 21.877], [5.584, 0.67, 22.077], [4.468, 2.418, 22.368], [9.179, 0.364, 18.012], [2.793, 0.696, 19.792], [1.696, 2.433, 19.89], [5.925, 9.415, 23.883], [1.122, 6.128, 16.16], [5.595, 7.668, 22.065], [5.391, 6.347, 16.734], [7.062, 0.669, 23.46], [6.944, 9.374, 19.693], [4.479, 9.418, 22.361], [0.175, 9.458, 18.598], [3.105, 2.419, 23.85], [2.73, 7.75, 19.805], [8.306, 4.157, 21.873], [8.468, 3.741, 16.369], [0.672, 5.92, 23.886], [6.109, 8.956, 17.131], [3.113, 9.419, 23.833], [1.335, 0.639, 18.073], [0.336, 0.671, 22.078], [3.055, 0.68, 21.882], [0.748, 6.41, 14.26], [1.62, 9.512, 20.063], [1.811, 4.164, 23.468], [8.356, 2.418, 23.84], [9.209, 5.489, 17.006], [0.346, 7.667, 22.068], [4.237, 5.872, 20.22], [8.319, 7.669, 21.868], [8.08, 0.678, 19.762], [0.182, 6.135, 18.316], [9.435, 9.478, 20.221], [0.672, 9.414, 23.884], [6.636, 1.173, 18.404], [8.405, 8.932, 15.762], [5.639, 4.822, 15.676], [4.261, 2.45, 19.959], [8.715, 3.122, 18.152], [1.135, 4.199, 18.223], [1.277, 4.539, 14.09], [4.169, 7.806, 18.372], [7.651, 7.045, 16.541], [10.408, 2.554, 13.352], [5.273, 9.428, 18.808], [6.86, 6.512, 18.863], [2.209, 4.121, 16.167], [2.51, 0.434, 16.356], [9.253, 7.91, 18.122], [1.306, 7.841, 18.237], [5.082, 6.077, 18.563], [4.548, 8.175, 16.247], [4.9, 7.549, 14.529], [0.057, 2.951, 16.261], [10.429, 1.633, 14.912], [2.484, 6.921, 13.558]]}, "structure_after_r2SCAN": {"cell_angstrom": [10.5, 10.5, 29.0], "elements": "O Si O O O O Si O O O Si O O O Si O O Si O Si O Si O O O Si O Si Si O Si Si O O O O Si O O O O O Si O O O O O Si Si Si Si O O O O O O O O Si O O Si Si Si O O Si O Si O Hf O O O Hf Hf Hf O O O Hf Hf O O O Hf Hf O O Hf O O O O Hf O O Hf Hf Hf O O O O O O Hf O Hf O O O O O Hf O Hf Hf O Hf O Hf O O O O O O Hf O Hf O O O O O Hf Hf O O O O Ga O O O O O Sm O Ga O Sm Ga O O Ga Ga O O Ga O", "tags": "10101111011001011011101010001011110111000010000100101010010000010110110022222221112212211212111112211222112221112121212121212121221122121211121111111111111111111111", "positions_angstrom": [[6.069, 0.469, 15.378], [9.276, 6.598, 8.826], [1.349, 10.074, 10.211], [2.996, 5.014, 5.109], [6.701, 2.342, 13.559], [6.971, 6.914, 11.857], [0.969, 3.395, 12.865], [9.052, 8.31, 12.13], [1.563, 6.036, 6.84], [8.955, 6.258, 10.375], [0.176, 0.552, 10.725], [9.256, 2.443, 7.394], [2.486, 1.594, 8.834], [3.123, 1.969, 16.708], [8.118, 1.306, 7.283], [9.509, 0.781, 9.648], [4.587, 5.911, 12.418], [5.619, 5.34, 8.38], [3.455, 0.937, 11.107], [2.748, 0.306, 9.811], [8.366, 1.451, 15.392], [3.418, 9.474, 7.363], [5.007, 2.824, 11.678], [8.483, 7.932, 8.308], [0.928, 0.265, 15.314], [4.455, 5.193, 5.812], [5.246, 6.572, 5.45], [1.819, 4.564, 6.176], [7.141, 1.019, 14.337], [4.248, 5.209, 7.47], [3.453, 2.524, 11.508], [1.231, 3.432, 10.188], [2.506, 2.77, 12.81], [0.669, 4.282, 11.487], [0.328, 7.123, 8.772], [6.868, 4.485, 12.051], [8.523, 9.796, 12.148], [2.857, 3.537, 10.353], [0.644, 3.569, 8.681], [4.739, 2.2, 7.526], [10.146, 8.079, 6.398], [4.772, 8.794, 6.787], [8.606, 6.777, 11.896], [6.522, 4.073, 7.861], [7.016, 1.912, 6.249], [3.622, 9.763, 8.966], [6.17, 6.789, 7.908], [7.575, 10.094, 10.852], [5.922, 2.996, 6.77], [5.887, 7.631, 6.534], [7.958, 0.968, 10.102], [8.675, 8.676, 6.882], [9.935, 0.107, 12.073], [8.685, 10.321, 6.931], [0.862, 1.987, 10.851], [0.257, 4.085, 6.073], [2.465, 3.141, 6.698], [9.43, 6.1, 13.121], [2.119, 8.528, 7.216], [7.323, 1.287, 8.697], [10.026, 3.853, 7.527], [3.101, 0.407, 6.63], [5.366, 3.873, 5.51], [5.928, 5.717, 11.552], [0.922, 7.451, 7.279], [6.555, 2.925, 12.067], [7.602, 2.188, 11.091], [9.201, 5.213, 7.927], [3.914, 6.296, 13.86], [5.516, 5.437, 9.989], [3.167, 1.871, 7.378], [7.318, 8.254, 6.044], [9.474, 2.24, 22.49], [8.119, 9.244, 23.951], [2.869, 5.74, 23.961], [8.119, 5.74, 23.952], [9.487, 5.739, 22.484], [6.818, 3.988, 23.59], [9.487, 9.241, 22.482], [9.328, 5.987, 20.231], [3.885, 0.218, 18.387], [6.002, 3.2, 16.818], [1.572, 7.49, 23.591], [6.824, 7.491, 23.582], [1.486, 5.791, 20.019], [8.061, 0.504, 22.0], [5.669, 2.242, 24.019], [-0.141, 2.21, 18.586], [7.899, 7.462, 19.949], [2.811, 3.983, 22.01], [3.731, 4.174, 18.208], [1.564, 0.492, 23.598], [7.202, 4.962, 15.315], [3.921, 9.266, 20.443], [2.956, 9.105, 16.22], [3.892, 4.875, 14.783], [7.312, 10.239, 16.787], [0.417, 2.24, 24.02], [5.34, 3.988, 22.206], [4.696, 2.158, 18.064], [2.506, 4.037, 19.903], [4.235, 5.741, 22.488], [0.091, 3.988, 22.207], [5.679, 5.746, 24.01], [7.703, 10.343, 13.403], [9.372, 1.828, 20.323], [2.823, 7.492, 22.006], [5.339, 0.494, 22.206], [4.222, 2.242, 22.497], [8.943, 0.147, 18.137], [2.56, 0.517, 19.925], [1.465, 2.25, 20.01], [5.68, 9.239, 24.012], [0.813, 6.03, 16.178], [5.35, 7.492, 22.194], [5.149, 6.142, 16.842], [6.818, 0.493, 23.589], [6.709, 9.209, 19.802], [4.234, 9.242, 22.49], [-0.05, 9.263, 18.727], [2.86, 2.243, 23.979], [2.507, 7.563, 19.931], [8.062, 3.981, 22.002], [8.26, 3.55, 16.494], [0.428, 5.744, 24.014], [5.87, 8.839, 17.215], [2.868, 9.243, 23.962], [1.098, 0.457, 18.178], [0.091, 0.495, 22.207], [2.81, 0.504, 22.011], [0.61, 6.314, 14.277], [1.392, 9.334, 20.179], [1.566, 3.988, 23.597], [8.111, 2.242, 23.97], [8.952, 5.25, 17.246], [0.101, 7.491, 22.197], [3.991, 5.713, 20.338], [8.074, 7.493, 21.997], [7.862, 0.519, 19.87], [-0.084, 5.952, 18.511], [9.203, 9.306, 20.35], [0.427, 9.238, 24.013], [6.382, 0.982, 18.514], [8.231, 8.854, 15.892], [5.456, 4.639, 15.754], [4.022, 2.271, 20.097], [8.451, 2.791, 18.231], [0.886, 4.038, 18.368], [1.111, 4.434, 14.123], [3.941, 7.632, 18.476], [7.452, 6.896, 16.617], [10.314, 2.415, 13.377], [5.045, 9.264, 18.918], [6.609, 6.369, 18.997], [2.008, 3.993, 16.271], [2.328, 0.251, 16.478], [9.033, 7.714, 18.271], [1.083, 7.635, 18.378], [4.849, 5.9, 18.679], [4.336, 7.995, 16.355], [4.779, 7.404, 14.64], [-0.147, 2.826, 16.356], [10.277, 1.54, 14.973], [2.381, 6.787, 13.621]]}, "notes_on_the_results": {"known_limit": "Where our DFT code holds a lanthanide's 4f shell in the core, it uses pslibrary's PAW files with an added f projector. That projector was set by agreement with VASP, so a repeat in VASP isn't wholly independent. "}, "run_times": ["melt and quench of 2 cells with the learned potential PET-MAD, 64 runs (164 atoms): 2,119 to 5,181 s each on 4 vCPUs (AMD EPYC, Intel Xeon).", "r²SCAN relaxation in our DFT code, 128 runs (164 atoms): 123 to 855 s each on 16 vCPUs (AMD EPYC, Intel Xeon).", "HSE06 single point in our DFT code, 4 runs (164 atoms): 440 to 937 s each on 16 vCPUs (AMD EPYC, Intel Xeon)."]}